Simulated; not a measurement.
{"formula": "BaSn3Te4", "space_group": "Cmmm", "property": "Seebeck coefficient against doping and temperature", "of": {"carriers": "electrons"}, "method": {"name": "Boltzmann equation at a constant relaxation time, on HSE06's bands with spin–orbit coupling, as our own script fitted them to its levels and r²SCAN's", "program": "The DFT code and BoltzTraP2 26.3.1", "known_error": "In our tests on 16 doped crystals with gaps under 1 eV in r²SCAN, it missed 66 measured coefficients by 20 μV/K in the median, and nine in ten by under 70."}, "notes": ["BoltzTraP2 interpolated the bands from 318 k-points that symmetry leaves distinct, and misses further points near the edges by about 5 meV.", "Each mass is that of one parabolic band with as many electrons and the same conductivity or Seebeck coefficient. Those are of the electrons alone, and count the undoped crystal's own among them.", "The values without an axis are for grains of all orientations side by side.", "While one sign of carrier conducts, the coefficient depends on how the relaxation time changes with energy, and not on its length. The second set of values has scattering in proportion to the density of states, which in doped crystals missed measurements by more, nearly always falling short, and sometimes had the wrong sign.", "Doping only moves the Fermi level in the static crystal's bands, which is crude at 10²¹ per cm³. Phonon drag and polarons are left out, and whether the crystal can be so doped or so heated isn't calculated.", "The remaining notes are on the crystal's structure and ground state.", "The ground state's two gaps alone don't show whether spin–orbit coupling has inverted the bands.", "With spin–orbit coupling a gap in r²SCAN+rVV10 is usually too narrow, unless the bands are inverted, so it needn't be nearer the real one than the gap without."], "caution": "Some of these results are doubtful; see the notes after them.", "values": {"net_doping_per_cm3": [1e+18, 1e+19, 1e+20, 1e+21], "seebeck_coefficient_microvolt_per_K": {"300 K": [-231, -109, -60, null], "600 K": [-368, -212, -122, null], "900 K": [-205, -300, -183, null]}, "seebeck_coefficient_with_scattering_by_density_of_states_microvolt_per_K": {"300 K": [-138, -28, -8, null], "600 K": [-240, -86, -18, null], "900 K": [-141, -143, -41, null]}, "seebeck_coefficient_by_axis_microvolt_per_K": {"a": {"300 K": [-223, -103, -59, null], "600 K": [-360, -204, -118, null], "900 K": [-222, -291, -176, null]}, "b": {"300 K": [-232, -112, -62, null], "600 K": [-375, -218, -128, null], "900 K": [-260, -312, -193, null]}, "c": {"300 K": [-242, -114, -59, null], "600 K": [-371, -216, -121, null], "900 K": [-133, -297, -182, null]}}, "conductivity_over_relaxation_time_1e18_per_ohm_m_s": {"300 K": [0.25, 2.0, 13, null], "600 K": [0.19, 1.7, 12, null], "900 K": [0.36, 1.5, 12, null]}, "conductivity_over_relaxation_time_by_axis_1e18_per_ohm_m_s": {"a": {"300 K": [0.33, 2.4, 14, null], "600 K": [0.24, 2.0, 14, null], "900 K": [0.41, 1.7, 14, null]}, "b": {"300 K": [0.22, 1.8, 12, null], "600 K": [0.17, 1.6, 12, null], "900 K": [0.32, 1.4, 12, null]}, "c": {"300 K": [0.19, 1.7, 11, null], "600 K": [0.16, 1.5, 11, null], "900 K": [0.34, 1.3, 11, null]}}, "undoped_seebeck_coefficient_microvolt_per_K": {"300 K": 84, "600 K": 21, "900 K": -66}, "undoped_seebeck_coefficient_with_scattering_by_density_of_states_microvolt_per_K": {"300 K": 80, "600 K": -1, "900 K": -72}, "undoped_seebeck_coefficient_by_axis_microvolt_per_K": {"a": {"300 K": -173, "600 K": -57, "900 K": -94}, "b": {"300 K": 24, "600 K": -52, "900 K": -138}, "c": {"300 K": 351, "600 K": 152, "900 K": 25}}, "undoped_conductivity_over_relaxation_time_1e18_per_ohm_m_s": {"300 K": 0.00018, "600 K": 0.033, "900 K": 0.31}, "undoped_conductivity_over_relaxation_time_by_axis_1e18_per_ohm_m_s": {"a": {"300 K": 0.00018, "600 K": 0.036, "900 K": 0.34}, "b": {"300 K": 0.00015, "600 K": 0.027, "900 K": 0.26}, "c": {"300 K": 0.00021, "600 K": 0.036, "900 K": 0.32}}, "undoped_carriers_of_each_sign_per_cm3": {"300 K": 310000000000000.0, "600 K": 8.5e+16, "900 K": 1.2e+18}, "fermi_level_above_the_conduction_band_bottom_eV": {"300 K": [0.01, 0.11, 0.29, null], "600 K": [-0.07, 0.07, 0.27, null], "900 K": [-0.14, 0.0, 0.23, null]}, "conductivity_mass_in_electron_masses": {"300 K": [0.11, 0.14, 0.22, null], "600 K": [0.15, 0.17, 0.23, null], "900 K": [0.19, 0.2, 0.23, null]}, "seebeck_mass_in_electron_masses": {"300 K": [0.12, 0.18, 0.44, null], "600 K": [0.2, 0.25, 0.5, null], "900 K": [0.33, 0.37, 0.59, null]}, "highest_power_factor_over_relaxation_time_1e10_W_per_m_K2_s": {"300 K": 12, "600 K": 44, "900 K": 90}, "doping_at_that_power_factor_per_cm3": {"300 K": 5e+20, "600 K": 6e+20, "900 K": 6e+20}, "seebeck_coefficient_at_that_power_factor_microvolt_per_K": {"300 K": -46, "600 K": -86, "900 K": -117}, "with_a_coefficient_of_at_least_100_microvolt_per_K": {"highest_power_factor_over_relaxation_time_1e10_W_per_m_K2_s": {"300 K": 2.4, "600 K": 32}, "doping_at_that_power_factor_per_cm3": {"300 K": 1e+19, "600 K": 3e+20}, "seebeck_coefficient_at_that_power_factor_microvolt_per_K": {"300 K": -100, "600 K": -100}}, "gap_of_these_bands_eV": 0.41}, "structure": {"cell": {"a": 9.276, "b": 13.056, "c": 4.595}, "sites": [["Ba", "2a", 0, 0, 0], ["Sn", "2b", 0.5, 0, 0], ["Sn", "4f", 0.25, 0.25, 0.5], ["Te", "4h", 0.2671, 0, 0.5], ["Te", "4i", 0, 0.2589, 0]], "relaxed_in": "r²SCAN+rVV10", "starting_structure": "a calculated one from the Alexandria database"}, "ground_state": {"method": "r²SCAN+rVV10", "program": "dft", "energy_above_hull_meV_per_atom": 63, "magnetic_order": "none"}, "notes_on_the_results": {"notes": ["The bands are r²SCAN's, corrected by a fit to HSE06's own levels at 40 k-points. Near the edges the fit misses a point that is left out of it by about 4 meV, on average.", "The bands have a gap of 0.41 eV, against a gap of 0.23 eV in r²SCAN with spin–orbit coupling. HSE06 was made self-consistent on a thin k-mesh, which can widen a narrow gap by about 0.05 eV.", "Within 0.3 eV of their bottom, the conduction bands have minima at the zone-boundary point k = (0, 1, 0.5) (one valley) and at Γ (one valley, 0.07 eV higher). Here k is in the reciprocal axes of the conventional cell. Valleys with a barrier of under 15 meV between them count as one.", "The undoped crystal's own electrons and holes change the coefficient by 10 μV/K or more up to 10¹⁹ per cm³ at 900 K, and the second set's often at heavier doping and lower temperature too. Those values hang on the gap, and on giving electrons and holes the same relaxation time.", "The undoped values hang on the gap, and the coefficient above all on the assumption that electrons and holes have the same relaxation time. At 600 K the two sets disagree even in its sign, so the bands alone don't settle it. At 300 and 600 K they hold only for a perfect crystal, since a real one's defects can outnumber so few carriers.", "A null Seebeck coefficient at one doping is where the Fermi level would lie over 0.5 eV beyond the gap, which wasn't calculated.", "The highest power factor is sought among the dopings of 10¹⁷ to 10²¹ per cm³ that give the coefficient the carriers' own sign, and leave the Fermi level within 0.5 eV of the gap. At 300, 600 and 900 K it is still rising at one of those limits. At 300 and 600 K its coefficient is under 100 μV/K in size, so the carriers' own conduction of heat would leave a poor thermoelectric.", "The remaining notes are on the crystal's structure and ground state.", "In r²SCAN+rVV10, a gap as narrow as this crystal's is often half the real one, or less."]}, "run_times": {"this_property": ["r²SCAN single point, 2 runs (8 atoms): 8 s (32 k-points) and 19 s (128 k-points) on 4 vCPUs (AMD EPYC).", "r²SCAN single point with band energies (8 atoms, 105 k-points, bands at 86 k-points): 10 s on 16 vCPUs (AMD EPYC).", "r²SCAN single point with band energies (8 atoms, 105 k-points, bands at 8 k-points): 13 s on 4 vCPUs (AMD EPYC).", "r²SCAN+SOC single point with band energies, 9 runs (8 atoms, 80 k-points): from 15 s (bands at 6 k-points) to 59 s (bands at 118 k-points) on 16 vCPUs (Intel Xeon), summing to 4.6 min.", "Gaussian-process model of a hybrid's correction to the bands, 3 runs: 1 s each on 4 vCPUs (AMD EPYC), summing to 3 s.", "HSE06+SOC single point with band energies, 2 runs (8 atoms, 12 k-points, light settings): 2.1 min (bands at 19 k-points) and 2.8 min (bands at 15 k-points) on 16 vCPUs (Intel Xeon).", "BoltzTraP2, band interpolation and Boltzmann transport (8 atoms, 6 bands, 318 irreducible k-points): 8 s on 4 vCPUs (AMD EPYC).", "BoltzTraP2, band interpolation and search for valleys (8 atoms, 6 bands, 318 irreducible k-points): 6 s on 4 vCPUs (AMD EPYC).", "Together these used 2.6 vCPU-hours."]}}